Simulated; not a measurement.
{"formula": "CaMgSi2O6", "space_group": "C2/c", "property": "vacancy", "of": {"defect": "Mg vacancy", "ends_as": "Ca on Mg's site beside a vacancy of Ca", "charge": 0}, "method": {"name": "r²SCAN supercell, relaxed in a fixed cell", "program": "dft", "known_error": "In 25 pure metals the vacancy's energy was 0.3 eV from the measured one on average and up to 1.1 eV off, and five vacancies other than O's in compounds with a gap were 0.2 to 1.1 eV too low; no alloy or metallic compound was checked, and of magnetic compounds only two oxides, whose O vacancies were 0.3 and 0.9 eV too high."}, "notes": ["It is in a supercell of 120 atoms that repeats every 10.3 Å.", "In the compound the chemical potential of Mg is at most its element's, and wherever it is lower, the vacancy costs less by as much.", "Only the neutral defect was calculated, though in a crystal with a gap a charged one may cost less.", "The remaining notes are on the crystal's structure and ground state.", "The gap in r²SCAN is typically 20 to 30% too narrow, by our tests."], "caution": "Some of these results are doubtful; see the notes after them.", "structure": {"cell": {"a": 9.759, "b": 8.907, "c": 5.26, "beta": 105.98}, "sites": [["Ca", "4e", 0, 0.1993, 0.25], ["Mg", "4e", 0, 0.5913, 0.25], ["Si", "8f", 0.2136, 0.0935, 0.7691], ["O", "8f", 0.1157, 0.4123, 0.1425], ["O", "8f", 0.1382, 0.2505, 0.6798], ["O", "8f", 0.1494, 0.0174, 0.0028]], "relaxed_in": "r²SCAN", "starting_structure": "a measured one from the Crystallography Open Database"}, "values": {"formation_energy_with_its_atom_put_in_its_element_eV": 10.62, "the_same_with_no_atom_moved_eV": 11.64, "element_as": "hcp Mg (space group P6_3/mmc)", "change_of_net_moment_muB": null}, "ground_state": {"method": "r²SCAN", "program": "dft", "energy_above_hull_meV_per_atom": 0, "magnetic_order": "none"}, "notes_on_the_results": {"notes": ["Relaxing moves the nearest atoms: 6 O by 0.05 to 0.37 Å outwards. One Ca atom moves into the empty site and leaves its own, so the defect is an antisite beside a vacancy of Ca. The distances that shorten by 0.4 Å or more, to under 3.6 Å, are 1 Ca–O from 3.64 to 2.22 Å, 1 Ca–O from 4.90 to 2.30 Å, 1 Ca–O from 4.03 to 2.31 Å, 1 Ca–Ca from 5.26 to 3.37 Å, 1 Ca–Mg from 3.49 to 3.09 Å, 1 Ca–O from 5.04 to 2.38 Å and 7 more, which may include new bonds.", "It has a moment of 2.00 μB. A state with another net moment lies within 0.01 eV of this one, so its moment is unsure. The crystal's gap in r²SCAN is 5.96 eV, and the vacancy leaves 2.0 empty states about 0.2 eV above the valence band.", "Many real oxides, nitrides and halides trap a hole on one or two anions beside a cation's vacancy, and a functional without exact exchange tends to spread it. So such a vacancy's empty levels may lie much deeper in the gap, and nothing here shows that it is a shallow acceptor.", "A learned potential (PET-OMat) gave DFT its first guess, and found no other low minimum by pushing the atoms around this vacancy. Four further starting structures for DFT had a new bond between two of the vacancy's anions. Those gave no clearly lower form. The potential also relaxed nearby atoms of other elements into the empty site. Only its lowest result was a further starting structure for DFT, with one Ca moved in from 3.2 Å away. That led to the lowest form. No run began with a new bond between the anions around the site that the Ca left, which might lower the form with the moved Ca. A form with the site still empty could persist behind a barrier, which wasn't calculated. Such a search can miss a still lower form. Also relaxed: the same site from its first guess, 0.35 eV higher (its largest move is O's 0.24 Å); the same site from a starting structure with bonded anions, 0.45 eV higher (its largest move is O's 0.99 Å, its shortest new contact is O–O at 1.48 Å and its highest filled level lies about 0.4 eV above the valence band). Part of that comparison is only on the relaxation's coarser k-points.", "The remaining notes are on the crystal's structure and ground state.", "Learned potentials relaxed some other structures of this formula and put them higher, and DFT didn't calculate them, so one may still be lower."]}, "run_times": {"this_property": ["The learned potential PET-OMat, relaxations of a supercell with a vacancy (119 atoms, 1 defect position): 1.7 min on 16 vCPUs (Intel Xeon).", "r²SCAN relaxation in a fixed cell, 9 runs (119 atoms, 4 k-points): from 34 s (5 steps) to 1.8 min (spin-polarised, 7 steps) on 16 vCPUs (AMD EPYC), summing to 9.8 min.", "r²SCAN single point, 20 runs (119 atoms, spin-polarised): from 28 s (4 k-points) to 2.1 min (12 k-points) on 16 vCPUs (AMD EPYC), summing to 17 min.", "r²SCAN single point, 2 runs (20 atoms): 9 s (24 k-points) and 27 s (72 k-points) on 4 vCPUs (AMD EPYC).", "r²SCAN relaxation in a fixed cell, 2 runs (4 k-points, 5 steps): 2.6 min (120 atoms) and 4.7 min (119 atoms) on 4 vCPUs (Intel Xeon).", "r²SCAN relaxation in a fixed cell (119 atoms, 4 k-points, spin-polarised, 8 steps): 79 s on 16 vCPUs (Intel Xeon).", "r²SCAN single point, 8 runs (119 atoms, 4 k-points, spin-polarised): 2.2 to 7.8 min each on 4 vCPUs (Intel Xeon), summing to 38 min.", "r²SCAN single point (119 atoms, 12 k-points, spin-polarised): 6.3 min on 16 vCPUs (Intel Xeon).", "Together these used 13 vCPU-hours.", "Its runs, timed or not, include those on the perfect crystal, but not any shared ones behind its element's energy.", "Besides those, the learned potential PET-OMat, relaxations with an atom of another element moved into the empty site: 23 min on 16 vCPUs (AMD EPYC), for 64 vacancies at once."]}}